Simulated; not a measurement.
{"title": "Selective deposition: HfCp(OMe)₃ [(cyclopentadienyl)trimethoxohafnium] on a layer of the inhibitor aniline on bare W(110)", "layer": {"each_molecule_binds_by": "aniline → C₆H₆N* + ½ H₂", "molecules_in_the_full_cell": 4, "molecules_per_nm2": 2.7, "note": "The layer is taken as given here, whether or not it would form and last at a process's temperature."}, "notation": "A star marks what is bound to the surface, and an inhibitor's group is written as its formula in square brackets.", "series": [{"series": "Selective deposition: HfCp(OMe)₃ [(cyclopentadienyl)trimethoxohafnium] on a layer of aniline on each surface", "what_changes": "the surface"}, {"series": "Selective deposition: each precursor on a layer of aniline on bare W(110)", "what_changes": "the precursor"}, {"series": "Selective deposition: HfCp(OMe)₃ [(cyclopentadienyl)trimethoxohafnium] on a layer of each inhibitor on bare W(110)", "what_changes": "the inhibitor"}], "method": {"slab": "The slab was cut from the bulk crystal, with 4 atomic layers. The lowest 2 are held at the bulk's places. Its pattern was then repeated in a wider cell. Learned potentials proposed the layer's packing. For this record DFT relaxed all but the 42 held atoms of the slab's 136 (W₈₄C₂₄H₂₄N₄), in a periodic cell of 12.94 by 12.94 Å at 118° (1.48 nm²) that is 30 Å high. Those atoms and that height are the full layer's.", "dft": "Plane-wave PAW DFT, with a cutoff of 540 eV (around which the plane waves fade out), a 2×2 mesh of k-points shifted from Γ by 0.5 and 0.5 of a step, Gaussian smearing of 0.2 eV and a dipole correction. Each gas is one molecule in a box, at the same cutoff. Structures were converged on r²SCAN+rVV10's own forces, to 0.05 eV/Å, or at worst 0.1, unless a doubt says otherwise, by our optimiser, in which a learned potential only chooses the next point. Each energy is then a single point with a search for lower electronic states, magnetic ones included. The values in optB88-vdW and rev-vdW-DF2 are such single points on r²SCAN+rVV10's structures, and not those methods' own minima or saddles.", "search": "The structures were proposed by the potential PET-MAD (PET-MAD-S 1.6, learned from r²SCAN without spin), with D3(BJ) added. For binding, the whole precursor was dropped on the layer from up to 32 starts, and the lowest were briefly annealed with the layer. A reaction's own start counts as bound too, unless the potential's way in to it has a hump that would hinder it. A lower start behind such a hump is noted, or listed as a reaction if it binds by over 1.8 eV. Each search's energies count from the lowest, in DFT, of a few forms of the layer alone, among them any lower one that it had itself made. These reactions were searched, unless a note says otherwise: the sort that is fastest on the clean face and up to two others, at the roomiest places that the layer leaves, and the likeliest of a few sorts of attack on the inhibitor. For each, the precursor was lowered into the layer from up to 32 starts, held with its bonds half made, and annealed. The lowest structures were climbed to saddles, or scanned along those bonds. Where the top was low, the precursor was also drawn back out by stages, to look for a higher point on its way in. DFT then converged the best path's top and its products, but didn't follow the path between them. A saddle has a negative curvature in DFT along the reacting bonds, and may have soft unstable motions besides. Where none was reached, the top is a structure that springs held, without the springs' energy, which can lie above or below the true saddle. Where the way in has a top too, the values are for the one whose free energy at 500 K is estimated to be higher, and each rate takes whichever is higher by its own method and temperature. A second learned potential also annealed some of the best structures, and its structure is used where DFT found that clearly lower. A lower pose or path, or another reaction altogether, may exist.", "states": "All of these are r²SCAN+rVV10's, unless a key names another method. An atom's number is its place in the cell, and a bonded neighbour is any atom within about 1.3 times the sum of the covalent radii, which at a saddle can be a mere contact. Energies count from the surface before the step, with any arriving gas far away. The dipole is the whole cell's, and is positive where its positive end is on top. The room above a site is the mean distance to the inhibitors' nearest heavy atom from points 1.5, 3 and 4.5 Å above it, each counted up to 6 Å. Positions are those of the precursor and the atoms that hold it, with the vacuum along +z.", "rates": "Rates are by transition-state theory, from each named method's energies on r²SCAN+rVV10's structures, with a value for each temperature. The spread is the range of the methods' logarithms. rev-vdW-DF2 and optB88-vdW are close kin, so their agreement shows little. Gases are ideal, with their translation, rigid rotation, symmetry number and spin. Estimated vibrations come from a rule of ours, which turns a gas's rigid motions into soft vibrations and is fitted to calculated ones, so their prefactors are only typical ones. On 919 calculated states, most of them outside that fit, it misses the free energy's thermal part by 12% on average (about 13-fold in a rate at 280 °C), and by far more with bulky ligands, so it's shifted to match a like calculated state where there is one. For a bulky precursor that is bonded or reacting on an insulator's layer, that shift instead comes from fits of ours to how tightly its structure is held, made on about 4,000 calculated states. With each face left out in turn, they miss those states' thermal part by 5% on average (about threefold in a rate at 250 °C). They're less sure in the most crowded states, and at a top that is no saddle. On a conductor's layer the same fits are used, and are less sure, since they were made on insulators. They're corrected there by half of their mean miss on the clean face, for that precursor or else for others. Every site is taken to cover 0.2 nm², to match the calculated one, to ignore its neighbours and to trap each molecule that strikes it while it's empty. Desorption follows from that by detailed balance. “At once” marks a constant over kT/h, about 10¹³ s⁻¹, where this theory fails and no spread is given. A reaction's rate is how fast an unreacted site is converted for good, if that were its only reaction. A product can fall back until its by-product leaves, or until a further step uses it up, which is assumed to take a second. Only the time that a site spends unreacted is counted, so a rate can exceed that step's. A reaction with no barrier, whose product lies below the bound molecule, is taken straight from the gas, with no wait as that molecule, so its rate is an upper limit. An H atom that splits off an arriving molecule on a metal is assumed not to return. The rate includes the wait for a molecule, so it can't exceed the collisions, and methods that all reach that limit may still differ on the barrier. Tunnelling, other conformers and a weakly bound molecule's free gliding are left out, so the spread isn't the whole error. These are single steps on an ideal face, and not rates of growth."}, "known_errors": ["This method's transition states missed our check against measurements: r²SCAN+rVV10 put 18 of 19, mostly of small molecules on silicon and metals, lower against the gas than experiments do, and was off by 0.38 eV on average (76% of their mean size, or 3.7 decades in a rate at 250 °C), and rev-vdW-DF2 by 0.30 eV (59%). A second check judged r²SCAN+rVV10's mean errors by pass marks that we fixed beforehand. Its measurements are mostly of small molecules, and its desorptions mostly of weakly bound ones, near 200 K. The 55 free-energy barriers to desorption from metals were 22% off, mostly too high, which passes, but is no better than guessing one value for all (rev-vdW-DF2 was 30% off, mostly too low, and misses). Without Au and Ag r²SCAN+rVV10's error is 32%, which would miss. The 31 on bare oxides and graphite were 18% off, which passes (rev-vdW-DF2 was 29% off, and misses). The 20 prefactors of desorption were 1.5 decades off, mostly too high, which only just passes, but is no better than guessing one value for all. The 16 free-energy barriers to a first reaction on metals were 26% off, mostly too low, which misses (rev-vdW-DF2 was 26% off, mostly too low, and misses). The 14 free-energy barriers to a layer's decomposition on metals were 51% off, mostly too high, which misses, and is no better than guessing one value for all (rev-vdW-DF2 was 50% off, and misses). The worst was four times too high, in a perfect layer that left its fragments no free site, and 3 more layers gave no value. The 10 chances that a precursor reacts at a collision were 4.2 decades off, too high in 8, which misses, and is no better than guessing one value for all (rev-vdW-DF2 was 4.0 decades off, too high in 8, and misses). About half of those references are our estimates from the dose that saturates a face, whereas the calculation is for its best site. The 12 chances that H₂ or CH₄ reacts at a collision with a metal were 1.6 decades off, too high in 12, which passes (rev-vdW-DF2 was 1.0 decades off, too high in 10, and passes). The 43 full layers' densities were 27% off, which misses. On metals the outcome was right for 42 of 43 molecules that react on heating, and 18 of 27 that leave whole, which misses. Another 5 of its slowest cases hadn't ended. No rate was checked for a precursor of Mo, Ru or Hf, on a native oxide, or for any precursor on a layer.", "The layer is one packing in a small periodic cell, on an ideal slab, and a missing molecule repeats in every cell. A real layer has a range of gaps, and boundaries and dirt, and can spread aside to make room. A co-reactant can also change it, as by hydrolysing a silane's remaining ligands. So these numbers don't say whether a real film grows. No barrier in a layer has been checked against a measurement.", "Forty cases on layers were searched again, from another seed and with twice the effort. In r²SCAN+rVV10, 76 bound states moved by 0.06 eV on average (5% of the binding), and three were lower by 0.2 to 0.9 eV. 126 reactions' tops moved by 0.15 eV (13% of their mean distance from the gas's level): 12 were lower by 0.2 to 1.3 eV, and 14 higher by 0.2 to 1.0. So the fastest rate at 250 °C moved over a hundredfold on 17 of 75 faces. Both searches share their potentials and their rules for sites, and can miss the same path.", "Outside the rates, energies are electronic ones, extrapolated to no smearing, with no zero-point, thermal or entropy terms and no spin–orbit coupling. They hold for this slab and coverage, and the slab's size wasn't varied for this case.", "These are calculated steps on ideal slabs, and no forecast of whether or where a film grows, even where the methods agree. A rule that we built on such steps called 22 of 50 published cases of selective deposition rightly (44%), where always saying “no selectivity” gets 25."], "on_the_full_layer": {"the_layer_alone": {"room_above_the_roomiest_site_Å": 2.6, "work_function_eV": 3.13, "dipole_e_Å": 1.58}, "binding": {"value": {"quantity": "adsorption energy of the whole precursor, which is negative where it binds", "eV": {"r²SCAN+rVV10": -0.92, "optB88-vdW": -1.04, "rev-vdW-DF2": -0.76}, "agreement": "The slab's 3 methods with dispersion agree on the sign, and span 0.28 eV, or 30% of r²SCAN+rVV10's value."}, "held_by": "hydrogen bonding of its O to an inhibitor's H", "shortest_distances_Å": {"its O to an inhibitor's H": 2.13}, "height_of_its_Hf_above_the_undisturbed_layer's_highest_heavy_atom_Å": 1.1, "bader_charge_of_the_bound_molecule_e": 0.0}, "reactions": [{"sort": "scission of one of its C–H bonds", "equation": "HfCp(OMe)₃ → C₈H₁₃HfO₃* + H*, by C–H scission", "outcome": "DFT converged a saddle, which in the learned potential leads from the whole precursor to the products. On the way in between the inhibitors, the potential found no hump that lay above both its own top of the reaction and a level 1.1 eV under the gas.", "values": [{"quantity": "energy of the saddle, from the layer and the gas apart", "eV": {"r²SCAN+rVV10": 0.22, "optB88-vdW": 0.35, "rev-vdW-DF2": 0.49}, "agreement": "The slab's 3 methods with dispersion agree on the sign, and span 0.27 eV, or 123% of r²SCAN+rVV10's value."}, {"quantity": "barrier, from the bound precursor to the saddle", "eV": {"r²SCAN+rVV10": 1.14, "optB88-vdW": 1.38, "rev-vdW-DF2": 1.24}, "agreement": "The slab's 3 methods with dispersion span 0.24 eV, or 21% of r²SCAN+rVV10's value."}, {"quantity": "that top less the same reaction's on the clean face, each from its own reactants apart, in its own cell and at its own best site, which needn't be the same one", "eV": {"r²SCAN+rVV10": 3.52, "optB88-vdW": 2.78, "rev-vdW-DF2": 3.16}, "agreement": "The slab's 3 methods with dispersion agree on the sign, and span 0.74 eV, or 21% of r²SCAN+rVV10's value."}, {"quantity": "reaction energy with all the products on the surface, from the layer and the gas apart", "eV": {"r²SCAN+rVV10": -1.15, "optB88-vdW": -0.96, "rev-vdW-DF2": -0.8}, "agreement": "The slab's 3 methods with dispersion agree on the sign, and span 0.35 eV, or 30% of r²SCAN+rVV10's value."}], "states": [{"state": "the reaction's top", "energy_eV": 0.22, "lengths_Å": {"C148–H150": 1.39, "H150–W76": 2.06, "C148–W77": 2.61}, "height_of_its_Hf_above_the_undisturbed_layer's_highest_heavy_atom_Å": 0.4, "bonded_neighbours_Å": {"W76": "H150 2.06, 10 W at 2.63 to 3.19", "W77": "H150 1.89, N98 2.26, C148 2.61, 10 W at 2.73 to 3.22", "C148": "H151 1.09, H152 1.11, H150 1.39, O149 1.38, W77 2.61", "H150": "C148 1.39, W77 1.89, W76 2.06"}, "bader_charges_e": {"W76": 0.14, "W77": 0.38, "C148": 0.39, "H150": -0.18}, "work_function_eV": 2.71, "dipole_e_Å": 1.92}, {"state": "the products on the surface", "energy_eV": -1.15, "lengths_Å": {"C148–H150": 2.5, "H150–W76": 3.06, "C148–W77": 2.26}, "height_of_its_Hf_above_the_undisturbed_layer's_highest_heavy_atom_Å": 0.1, "bonded_neighbours_Å": {"W76": "H152 1.97, C148 2.47, 10 W at 2.63 to 3.17", "W77": "H150 1.95, C148 2.26, N98 2.28, 10 W at 2.72 to 3.28", "C148": "H151 1.11, H152 1.16, O149 1.41, W77 2.26, W76 2.47", "H150": "W82 1.90, W77 1.95, W81 1.97"}, "bader_charges_e": {"W76": 0.21, "W77": 0.62, "C148": 0.16, "H150": -0.46}, "work_function_eV": 2.86, "dipole_e_Å": 1.79}]}, {"sort": "scission of its Hf–OMe bond", "equation": "HfCp(OMe)₃ → Hf(C₅H₅)(OMe)₂* + OMe*"}, {"sort": "an attack at the inhibitor's own N–H", "equation": "[C₆H₅N]H* + HfCp(OMe)₃ → [C₆H₅N]Hf(C₅H₅)(OMe)₂* + MeOH", "outcome": "DFT converged a saddle, which in the learned potential leads from the whole precursor to the products. On the way in between the inhibitors, the potential found no hump that lay above both its own top of the reaction and a level 1.1 eV under the gas.", "values": [{"quantity": "energy of the saddle, from the layer and the gas apart", "eV": {"r²SCAN+rVV10": 0.02, "optB88-vdW": 0.08, "rev-vdW-DF2": 0.33}, "agreement": "The slab's 3 methods with dispersion agree on the sign, and span 0.31 eV."}, {"quantity": "barrier, from the bound precursor to the saddle", "eV": {"r²SCAN+rVV10": 0.93, "optB88-vdW": 1.11, "rev-vdW-DF2": 1.08}, "agreement": "The slab's 3 methods with dispersion span 0.18 eV, or 19% of r²SCAN+rVV10's value."}, {"quantity": "reaction energy with all the products on the surface, from the layer and the gas apart", "eV": {"r²SCAN+rVV10": -0.23, "optB88-vdW": -0.14, "rev-vdW-DF2": 0.13}, "agreement": "The slab's 3 methods with dispersion disagree on the sign, and span 0.36 eV, or 157% of r²SCAN+rVV10's value."}, {"quantity": "reaction energy with its last product in the gas, from the layer and the gas apart", "eV": {"r²SCAN+rVV10": 0.32, "optB88-vdW": 0.28, "rev-vdW-DF2": 0.49}, "agreement": "The slab's 3 methods with dispersion agree on the sign, and span 0.21 eV, or 66% of r²SCAN+rVV10's value."}], "states": [{"state": "the reaction's top", "energy_eV": 0.02, "lengths_Å": {"H118–O149": 1.13, "Hf137–N111": 2.33, "N111–H118": 1.4, "Hf137–O149": 2.23}, "height_of_its_Hf_above_the_undisturbed_layer's_highest_heavy_atom_Å": -0.4, "bonded_neighbours_Å": {"N111": "C112 1.43, W68 2.09, Hf137 2.33", "H118": "O149 1.13, Hf137 2.31", "Hf137": "O154 1.94, O159 1.96, O149 2.23, H118 2.31, N111 2.33, C141 2.53, C142 2.53, C140 2.54, C138 2.54, C139 2.55", "O149": "H118 1.13, C148 1.42, Hf137 2.23"}, "bader_charges_e": {"N111": -1.36, "H118": 0.58, "Hf137": 2.52, "O149": -1.23}, "work_function_eV": 3.14, "dipole_e_Å": 1.57}, {"state": "the products on the surface", "energy_eV": -0.23, "lengths_Å": {"H118–O149": 0.97, "Hf137–N111": 2.19, "N111–H118": 2.5, "Hf137–O149": 2.39}, "height_of_its_Hf_above_the_undisturbed_layer's_highest_heavy_atom_Å": -0.5, "bonded_neighbours_Å": {"N111": "C112 1.43, W68 2.02, Hf137 2.19", "H118": "O149 0.97", "Hf137": "O159 1.94, O154 1.96, O149 2.39, N111 2.19, C141 2.52, C142 2.53, C140 2.54, C138 2.56, C139 2.58", "O149": "H118 0.97, C148 1.43, Hf137 2.39"}, "bader_charges_e": {"N111": -1.33, "H118": 0.61, "Hf137": 2.52, "O149": -1.19}, "work_function_eV": 3.04, "dipole_e_Å": 1.64}, {"state": "the surface without what leaves", "energy_eV": 0.32, "lengths_Å": {"Hf137–N111": 2.11}, "height_of_its_Hf_above_the_undisturbed_layer's_highest_heavy_atom_Å": -0.4, "bonded_neighbours_Å": {"N111": "C112 1.43, W68 2.04, Hf137 2.11", "Hf137": "O154 1.91, O159 1.92, N111 2.11, C138 2.54, C139 2.54, C140 2.54, C141 2.56, C142 2.56, C112 2.83"}, "bader_charges_e": {"N111": -1.34, "Hf137": 2.48}, "work_function_eV": 3.05, "dipole_e_Å": 1.63}], "positions_Å": {"the reaction's top": "W68 5.12 2.15 12.90; N111 5.72 1.90 14.89; C112 6.26 0.59 14.71; H118 4.62 2.09 15.74; Hf137 6.52 2.43 17.01; C138 5.80 0.79 18.81; C139 6.66 0.07 17.95; C140 7.95 0.62 18.06; C141 7.90 1.69 18.99; C142 6.57 1.79 19.46; H143 4.74 0.64 18.93; H144 6.37 -0.75 17.30; H145 8.83 0.28 17.52; H146 8.72 2.33 19.26; H147 6.20 2.53 20.14; C148 3.24 3.14 17.18; O149 4.31 2.27 16.81; H150 3.64 3.99 17.73; H151 2.53 2.59 17.81; H152 2.72 3.49 16.29; C153 6.76 5.30 18.12; O154 6.04 4.18 17.71; H155 7.00 5.25 19.19; H156 7.71 5.40 17.56; H157 6.17 6.21 17.94; C158 9.61 3.12 16.46; O159 8.22 3.16 16.36; H160 9.96 2.21 16.97; H161 9.99 3.99 17.01; H162 10.06 3.14 15.45"}}], "not_searched": ["The clean face's reaction HfCp(OMe)₃ → Hf(OMe)₃* + C₅H₅* wasn't searched here."], "rates": {"celsius": [150, 250, 350], "gas_pressure_Pa": 10, "log10_collisions_with_a_site_per_second": [4.1, 4.1, 4.1], "the_whole_molecule": {"vibrations": "estimated", "entropy_of_adsorption_J_per_mol_K_at_250_C_and_1_bar": -200, "desorption": {"log10_prefactor_per_second_at_250_C": 18.3, "arrhenius_activation_energy_eV_at_250_C": {"r²SCAN+rVV10": 0.8, "rev-vdW-DF2": 0.64, "optB88-vdW": 0.92}, "log10_rate_constant_per_second": {"r²SCAN+rVV10": [8.8, 10.6, 11.8], "rev-vdW-DF2": [10.7, 12.2, "at once"], "optB88-vdW": [7.3, 9.4, 10.9], "spread": [3.4, 2.8, null]}}, "log10_share_of_sites_taken_if_it_did_not_react": {"r²SCAN+rVV10": [-4.6, -6.5, -7.8], "rev-vdW-DF2": [-6.5, -8.1, -9.1], "optB88-vdW": [-3.2, -5.4, -6.8], "spread": [3.3, 2.7, 2.3]}}, "reactions": [{"equation": "HfCp(OMe)₃ → C₈H₁₃HfO₃* + H*, by C–H scission", "note": "By r²SCAN+rVV10 at 350 °C its H could return within a second, so its rate holds only if that H is carried off.", "vibrations": "estimated", "over_its_transition_state_from_the_bound_molecule": {"log10_prefactor_per_second_at_250_C": 8.7, "log10_rate_constant_per_second": {"r²SCAN+rVV10": [-3.0, -0.8, 0.7], "rev-vdW-DF2": [-4.2, -1.8, -0.1], "optB88-vdW": [-5.9, -3.1, -1.2], "spread": [2.9, 2.3, 1.9]}}, "log10_rate_per_site_per_second_if_it_were_the_only_reaction": {"r²SCAN+rVV10": [-7.6, -7.3, -7.0], "rev-vdW-DF2": [-10.8, -9.8, -9.1], "optB88-vdW": [-9.1, -8.5, -8.0], "spread": [3.2, 2.5, 2.1]}}, {"equation": "HfCp(OMe)₃ → Hf(C₅H₅)(OMe)₂* + OMe*"}, {"equation": "[C₆H₅N]H* + HfCp(OMe)₃ → [C₆H₅N]Hf(C₅H₅)(OMe)₂* + MeOH, where the inhibitor's group is in square brackets", "vibrations": "estimated", "over_its_transition_state_from_the_bound_molecule": {"log10_prefactor_per_second_at_250_C": 7.9, "arrhenius_activation_energy_eV_at_250_C": {"r²SCAN+rVV10": 0.8, "rev-vdW-DF2": 0.95, "optB88-vdW": 0.98}, "log10_rate_constant_per_second": {"r²SCAN+rVV10": [-1.6, 0.2, 1.4], "rev-vdW-DF2": [-3.4, -1.3, 0.2], "optB88-vdW": [-3.8, -1.5, 0.0], "spread": [2.2, 1.7, 1.4]}}, "log10_reverse_rate_constant_per_second": {"r²SCAN+rVV10": [11.0, 11.3, 11.6], "rev-vdW-DF2": [11.6, 11.8, 12.0], "optB88-vdW": [11.4, 11.6, 11.8], "spread": [0.6, 0.5, 0.4]}, "desorption_of_its_by_product": {"log10_rate_constant_per_second": {"r²SCAN+rVV10": [12.9, "at once", "at once"], "rev-vdW-DF2": ["at once", "at once", "at once"], "optB88-vdW": ["at once", "at once", "at once"]}}, "log10_chance_that_a_colliding_molecule_reacts_before_it_leaves": {"r²SCAN+rVV10": [-10.4, -10.4, -10.4], "rev-vdW-DF2": [-14.1, -13.4, -12.9], "optB88-vdW": [-11.1, -11.0, -10.9], "spread": [3.7, 3.0, 2.5]}, "log10_rate_per_site_per_second_if_it_were_the_only_reaction": {"r²SCAN+rVV10": [-6.2, -6.3, -6.3], "rev-vdW-DF2": [-10.0, -9.3, -8.9], "optB88-vdW": [-6.9, -6.9, -6.8], "spread": [3.8, 3.0, 2.6]}}]}}, "on_the_layer_with_one_molecule_missing": {"the_layer_alone": {"room_above_the_roomiest_site_Å": 4.0, "work_function_eV": 3.25, "dipole_e_Å": 1.47}, "binding": {"value": {"quantity": "adsorption energy of the whole precursor, which is negative where it binds", "eV": {"r²SCAN+rVV10": -1.13, "optB88-vdW": -0.92, "rev-vdW-DF2": -0.86}, "agreement": "The slab's 3 methods with dispersion agree on the sign, and span 0.27 eV, or 24% of r²SCAN+rVV10's value."}, "held_by": "bonding of its C to the face's W and bonding of its H to the face's W", "shortest_distances_Å": {"its C to the face's W": 2.39, "its H to the face's W": 1.96}, "height_of_its_Hf_above_the_undisturbed_layer's_highest_heavy_atom_Å": 2.0, "bader_charge_of_the_bound_molecule_e": -0.7}, "reactions": [{"sort": "scission of one of its C–H bonds", "equation": "HfCp(OMe)₃ → C₈H₁₃HfO₃* + H*, by C–H scission, where the product has changes beyond this equation (1 more C–H bond parted)"}, {"sort": "the reaction of a pose as DFT relaxed it", "equation": "HfCp(OMe)₃ → its products* (C–H parted)", "outcome": "A pose that the learned potential had reached from the gas, with springs keeping the precursor whole, reacted as DFT relaxed it. No barrier before that pose was searched for.", "values": [{"quantity": "reaction energy with all the products on the surface, from the layer and the gas apart", "eV": {"r²SCAN+rVV10": -3.25, "optB88-vdW": -2.79, "rev-vdW-DF2": -2.68}, "agreement": "The slab's 3 methods with dispersion agree on the sign, and span 0.57 eV, or 18% of r²SCAN+rVV10's value."}], "states": [{"state": "the products on the surface", "energy_eV": -3.25, "height_of_its_Hf_above_the_undisturbed_layer's_highest_heavy_atom_Å": 0.3, "bonded_neighbours_Å": {"Hf124": "O141 1.97, O136 1.99, O146 2.21, N85 2.22, C125 2.56, C126 2.82, W77 3.07, W81 3.20, W82 3.47, W76 3.52"}, "bader_charges_e": {"Hf124": 2.44}, "work_function_eV": 3.41, "dipole_e_Å": 1.34}], "positions_Å": {"the products on the surface": "W69 4.82 4.89 12.67; W70 4.61 7.69 12.77; W73 7.52 3.29 12.78; W74 7.39 6.03 12.69; W77 10.00 4.37 12.64; W78 9.86 7.13 12.65; W79 7.18 8.81 12.70; W82 12.49 5.48 12.76; Hf124 11.20 3.61 15.37; C125 8.73 4.11 15.80; C126 8.68 4.41 14.40; C127 9.04 5.87 14.28; C128 9.31 6.31 15.62; C129 9.12 5.27 16.52; H130 8.35 3.20 16.26; H131 6.42 4.69 13.65; H132 6.44 7.39 13.68; H133 9.67 7.30 15.89; H134 9.27 5.32 17.59; C135 10.38 1.19 17.15; O136 10.46 1.84 15.90; H137 9.69 0.34 17.08; H138 11.36 0.82 17.46; H139 10.01 1.87 17.92; C140 13.06 3.88 17.89; O141 11.85 3.93 17.20; H142 13.82 4.54 17.43; H143 13.47 2.86 17.89; H144 12.93 4.20 18.93; C145 12.51 6.51 15.74; O146 12.45 5.37 14.90; H147 11.80 7.26 15.37; H148 12.25 6.23 16.76; H149 13.51 6.95 15.71"}}], "not_searched": ["No further reaction was searched, since in the learned potential the precursor reacts freely with the face itself."], "rates": {"celsius": [150, 250, 350], "gas_pressure_Pa": 10, "log10_collisions_with_a_site_per_second": [4.1, 4.1, 4.1], "the_whole_molecule": {"vibrations": "estimated", "entropy_of_adsorption_J_per_mol_K_at_250_C_and_1_bar": -275, "desorption": {"log10_prefactor_per_second_at_250_C": 22.2, "arrhenius_activation_energy_eV_at_250_C": {"r²SCAN+rVV10": 1.06}, "log10_rate_constant_per_second": {"r²SCAN+rVV10": [9.6, 12.0, "at once"], "rev-vdW-DF2": [12.8, "at once", "at once"], "optB88-vdW": [12.1, "at once", "at once"], "spread": [3.2, null, null]}}, "log10_share_of_sites_taken_if_it_did_not_react": {"r²SCAN+rVV10": [-5.5, -7.9, -9.6], "rev-vdW-DF2": [-8.6, -10.5, -11.8], "optB88-vdW": [-7.9, -9.9, -11.3], "spread": [3.1, 2.6, 2.2]}}, "reactions": [{"equation": "HfCp(OMe)₃ → C₈H₁₃HfO₃* + H*, by C–H scission, where the product has changes beyond this equation (1 more C–H bond parted)"}, {"equation": "HfCp(OMe)₃ → its products* (C–H parted)", "note": "No barrier was found on the path to its product, so its rate is an upper limit.", "vibrations": "estimated", "log10_chance_that_a_colliding_molecule_reacts_before_it_leaves": {"r²SCAN+rVV10": [0.0, 0.0, 0.0], "rev-vdW-DF2": [0.0, 0.0, -1.2], "optB88-vdW": [0.0, 0.0, -0.4], "spread": [0.0, 0.0, 1.2]}, "log10_rate_per_site_per_second_if_it_were_the_only_reaction": {"r²SCAN+rVV10": [4.1, 4.1, 4.1], "rev-vdW-DF2": [4.1, 4.1, 2.9], "optB88-vdW": [4.1, 4.1, 3.6], "spread": [0.0, 0.0, 1.2]}}]}}, "run_times": ["annealing of the layer with the learned potential PET-MAD and D3(BJ), 2 runs (123 to 136 atoms): 211 to 296 s each on 16 vCPUs (AMD EPYC, Intel Xeon).", "search for the precursor's poses on the layer with the learned potential PET-MAD and D3(BJ), 2 runs (149 to 162 atoms): 835 to 842 s each on 16 vCPUs (AMD EPYC, Intel Xeon).", "search for the precursor's reaction in the layer with the learned potential PET-MAD and D3(BJ), 4 runs (149 to 162 atoms): 2,613 to 4,537 s each on 16 vCPUs (AMD EPYC, Intel Xeon).", "r²SCAN+rVV10 relaxation of a molecule in the DFT code, with the learned potential PET-MAD choosing the steps (26 atoms): 70 s on 16 vCPUs (AMD EPYC).", "r²SCAN+rVV10 single point of a molecule in the DFT code, with a search for lower electronic states (26 atoms): 55 s on 16 vCPUs (AMD EPYC).", "r²SCAN+rVV10 relaxation, with the learned potential PET-MAD choosing the steps, 13 runs (123 to 162 atoms): 91 to 3,532 s each on 16 vCPUs (AMD EPYC, Intel Xeon).", "anneals by molecular dynamics, and relaxations with a learned potential, and not DFT, 7 runs (149 to 162 atoms): 84 to 155 s each on one shared H100.", "r²SCAN+rVV10 single point, with a search for lower electronic states, 13 runs (123 to 162 atoms): 1,014 to 4,687 s each on 16 vCPUs (AMD EPYC, Intel Xeon).", "r²SCAN+rVV10 search for a saddle in the DFT code, with the learned potential PET-MAD choosing the steps, 4 runs (149 to 162 atoms): 418 to 2,704 s each on 16 vCPUs (AMD EPYC, Intel Xeon).", "r²SCAN+rVV10 held relaxation, with the learned potential PET-MAD choosing the steps (162 atoms): 690 s on 16 vCPUs (Intel Xeon).", "r²SCAN+rVV10 relaxation of a molecule in the DFT code, with the learned potential PET-MAD choosing the steps (6 atoms): 16 s on 8 vCPUs (AMD EPYC).", "r²SCAN+rVV10 single point of a molecule in the DFT code, with a search for lower electronic states (6 atoms): 31 s on 8 vCPUs (AMD EPYC).", "rev-vdW-DF2 single point, with a search for lower electronic states, 13 runs (123 to 162 atoms): 545 to 1,970 s each on 16 vCPUs (AMD EPYC, Intel Xeon).", "optB88-vdW single point, with a search for lower electronic states, 13 runs (123 to 162 atoms): 463 to 1,975 s each on 16 vCPUs (AMD EPYC, Intel Xeon).", "rev-vdW-DF2 single point of a molecule in the DFT code, with a search for lower electronic states (26 atoms): 46 s on 16 vCPUs (AMD EPYC).", "optB88-vdW single point of a molecule in the DFT code, with a search for lower electronic states (26 atoms): 306 s on 16 vCPUs (Intel Xeon).", "rev-vdW-DF2 single point of a molecule in the DFT code, with a search for lower electronic states (6 atoms): 13 s on 8 vCPUs (AMD EPYC).", "optB88-vdW single point of a molecule in the DFT code, with a search for lower electronic states (6 atoms): 13 s on 8 vCPUs (AMD EPYC)."]}